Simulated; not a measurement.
{"formula": "Nb2IrZn", "space_group": "Pmmm", "property": "relaxed structure and formation energy", "method": {"name": "r²SCAN", "program": "dft", "known_error": "On alloys and other crystals with few anions or none in our tests, it missed measured formation enthalpies by 0.05 eV per atom and volumes by 1.5% on average. Its competing phases and elements may have used any of our builds. Put on one zero, their energies agreed within 0.13 meV per atom in nine of ten, but about one magnetic run in fifty ended in another state."}, "notes": ["A learned potential took the relaxation's first steps, and DFT finished it. No distortion of lower symmetry was looked for, except any that an order of spins or orbitals brings, so the crystal may be unstable against one.", "The values with spin–orbit coupling rest on a further run, with no atom moved. All the others leave it out.", "The hull is built from a list of measured and predicted phases of these elements, in the same method. Most of those were relaxed by a learned potential and then loosely by DFT, which in a few left the potential's cell as it was.", "In our tests the cohesive energies of 22 transition metals missed by 0.4 eV per atom on average, and a compound carries its elements' errors in proportion.", "The states at the Fermi level are averaged over about 0.1 eV.", "The formation energy is relative to bcc Nb, fcc Ir and hcp Zn.", "Our list of phases has no other structure of this formula, so none was compared."], "structure": {"cell": {"a": 2.85, "b": 4.021, "c": 5.514}, "sites": [["Nb", "2q", 0, 0, 0.2442], ["Ir", "1f", 0.5, 0.5, 0], ["Zn", "1h", 0.5, 0.5, 0.5]], "relaxed_in": "r²SCAN", "before_relaxation": {"source": "a calculated one from the Alexandria database", "space_group": "Pmmm", "cell": {"a": 2.864, "b": 4.07, "c": 5.551}, "sites": [["Nb", "2q", 0, 0, 0.2446], ["Ir", "1f", 0.5, 0.5, 0], ["Zn", "1h", 0.5, 0.5, 0.5]]}}, "values": {"formation_energy_eV_per_atom": -0.371, "energy_above_hull_meV_per_atom": 73, "cohesive_energy_eV_per_atom": 5.74, "band_gap_eV": 0.0, "states_at_fermi_level_per_eV_per_atom": 0.55, "unenhanced_sommerfeld_coefficient_mJ_per_K2_per_mol_of_atoms": 1.3, "density_g_per_cm3": 11.65, "volume_Å3_per_atom": 15.8, "magnetic_order": "none", "formation_energy_with_spin_orbit_eV_per_atom": -0.37, "band_gap_with_spin_orbit_eV": 0.0, "states_at_fermi_level_with_spin_orbit_per_eV_per_atom": 0.56, "dimensions_of_bonding": 3, "is_polar": false, "nearest_neighbours_Å": {"Nb–Nb": 2.69, "Ir–Zn": 2.76}, "neighbours": {"Nb": "4 Nb (1 at 2.69, 1 at 2.82 and 2 at 2.85 Å), 4 Ir at 2.81 Å and 4 Zn at 2.84 Å [cuboctahedron]", "Ir": "2 Zn at 2.76 Å, 8 Nb at 2.81 Å and 2 Ir at 2.85 Å [cuboctahedron]", "Zn": "2 Ir at 2.76 Å, 8 Nb at 2.84 Å and 2 Zn at 2.85 Å [cuboctahedron]"}, "lowest_mixture_of_other_formulas": [{"formula": "NbIrZn", "space_group": "P-62m", "share_of_atoms": 0.45, "formation_energy_eV_per_atom": -0.475, "structure_is_from": "Alexandria"}, {"formula": "Nb3Ir", "space_group": "Pm-3n", "share_of_atoms": 0.4, "formation_energy_eV_per_atom": -0.487, "structure_is_from": "the Materials Project"}, {"formula": "NbZn2", "space_group": "P6_3/mmc", "share_of_atoms": 0.15, "formation_energy_eV_per_atom": -0.232, "structure_is_from": "the Materials Project"}], "energy_above_that_mixture_meV_per_atom": 73}, "notes_on_the_results": {"notes": ["No lower state came from starting with parallel or opposed spins."]}, "run_times": {"relaxation_and_ground_state": ["The learned potential PET-MAD, first guess at the structure, which DFT may not use (4 atoms): 11 s on 4 vCPUs (AMD EPYC).", "r²SCAN single point, 14 runs: from 6 s (4 atoms, 490 k-points, light settings) to 25 s (8 atoms, 240 k-points, spin-polarised, light settings) on 4 vCPUs (Intel Xeon), summing to 3.0 min.", "r²SCAN relaxation (4 atoms, 600 k-points, 5 steps): 21 s on 4 vCPUs (Intel Xeon).", "r²SCAN relaxation (4 atoms, 3,264 k-points, 6 steps): 18 s on 16 vCPUs (Intel Xeon).", "r²SCAN single point with band energies (4 atoms, 700 k-points, bands at 550 k-points): 18 s on 4 vCPUs (Intel Xeon).", "r²SCAN single point with density of states (4 atoms, 2,592 k-points): 36 s on 4 vCPUs (Intel Xeon).", "r²SCAN+SOC single point with density of states (4 atoms, 2,592 k-points): 23 s on 16 vCPUs (AMD EPYC).", "Together these used 29 vCPU-minutes."]}}